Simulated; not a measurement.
{"material": "IrSn₂ on AlN(10-10)", "family": "contacts to nitride semiconductors", "design": {"semiconductor": "AlN", "face": "(10-10)", "contact": "IrSn2"}, "name": "IrSn₂ on AlN(10-10)", "semiconductor": "AlN", "semiconductor_face": "(10-10)", "contact": "IrSn2", "contact_structure": "relaxed from COD 9009019", "contact_space_group": "Fm-3m", "spin": "none, so any magnetic order is left out", "terminating_element": null, "segregated_element": null, "method": "Periodic cells of alternating semiconductor and contact, each with two interfaces and its own orientation of the contact, which takes the strain. The learned potential PET-MAD chose each cell's endings and arrangement. Our DFT code then relaxed all but the semiconductor's middle in r²SCAN (PAW, 480 eV). A barrier joins r²SCAN's Fermi level to the bulk's HSE06 band edges through the electrostatic potential in that middle, with spin–orbit coupling in the valence edge. It and the interface energy are means of the cell's two interfaces. The interface energy is against the bulk semiconductor and the strained contact, whose strain energy is the learned potential's, at the chemical potentials given, which are in the middle of any range that is left free, and against the pure element for any added atoms. That with no reservoir has each cell at the potentials that favour it least, of those that the two crystals allow. A relaxation has settled once its forces are under 0.12 eV/Å and the next step promises under 0.03 eV, or once they are under 0.35 eV/Å and two steps have gained under 0.03 eV.", "check_against_measurements": {"summary": "This method failed its comparison with measurements on such contacts. Against published electron barriers of 13 contacts on GaN and AlN, it was 1.16 eV off (root mean square), though studies of n-type and p-type layers differ by more than that among themselves. Within one study, the difference between two contacts was 1.00 eV off, which is worse than the 0.42 eV of predicting none. AlGaN₂, BN, most compounds and interface energies are unchecked. That comparison came before the search was made to favour stoichiometric faces, and a rerun of most of its cases was still worse than predicting none. The calculated gaps of GaN and AlN are 3.15 and 5.61 eV, against a measured 3.43 (Liu et al., MRS Proceedings) and 6.02 (Physical Review B 82, 075208, 2010). So these values are this method's, and aren't known to be a real contact's.", "properties": {}}, "notes": ["with one cell, the barrier is that of the arrangement found, and another search could give a different one", "every interface is clean and at 0 K; the search lets the outer 3 to 4 Å of each crystal mix, which for a reactive metal can take up most or all of the contact, as that may be only 11 Å thick", "the search is short and can miss the lowest arrangement, and the barriers have no image lowering or band bending", "the k-mesh is shifted to leave out the zone's centre, so states at a band's very edge aren't sampled; a negative barrier means that the Fermi level lies in the band, and its size is rough", "VASP supplied the band edges' small steps from the k-mesh to the true extrema, and the spin–orbit shift", "in choosing the cells, any more or less N than a stoichiometric face has was priced at whichever end of the semiconductor's range of chemical potentials favours it least"], "electron_barrier_eV": 2.64, "hole_barrier_eV": 2.97, "hse06_band_gap_eV": 5.61, "interface_energy_J_per_m2": 2.69, "interface_energy_with_no_reservoir_J_per_m2": 2.91, "values_are": "means over the cells", "cells_without_a_result": 0, "barrier_standard_error_eV": 0.27, "barrier_standard_error_is": "from the 0.27 eV by which such a contact's cells usually scatter", "chemical_potentials_against_the_elements_eV": {"Al": -1.63, "N": -1.63, "Ir": -0.57, "Sn": -0.29}, "cells": [{"contact_face": "(100)", "contact_strains_percent": [4.2, -2.4], "area_angstrom2": 61.8, "formula": "Al72Ir11N72Sn28", "electron_barrier_eV": 2.64, "hole_barrier_eV": 2.97, "interface_energy_J_per_m2": 2.69, "rough_electron_barriers_at_the_semiconductors_upper_and_lower_faces_from_the_field_in_its_middle_eV": [2.57, 2.71], "k_mesh": [4, 4, 1], "largest_force_eV_per_angstrom": 0.072, "relaxation_settled": true, "thickest_mixed_layer_angstrom": 0.0, "contact_atoms": 39, "contact_atoms_over_3.6_angstrom_from_the_semiconductors": 27, "structure_from_the_learned_potential": {"lattice_angstrom": [[-6.212, 0.0, 0.0], [-3.106, -9.947, 0.0], [2.729, -1.809, 38.765]], "species": ["Sn", "Sn", "Sn", "Sn", "Sn", "Ir", "Sn", "Sn", "Ir", "Sn", "Sn", "Sn", "Al", "N", "Al", "N", "N", "Al", "N", "Al", "N", "N", "Al", "N", "Al", "Al", "Al", "N", "Al", "Al", "N", "N", "Al", "N", "Al", "N", "N", "N", "N", "N", "Al", "Al", "Al", "Al", "Al", "N", "Al", "N", "Al", "N", "Al", "N", "Al", "N", "Al", "N", "Al", "N", "Al", "N", "Al", "N", "Al", "N", "Al", "N", "Al", "N", "Al", "N", "Al", "N", "Al", "N", "Al", "N", "Al", "N", "Al", "N", "Al", "N", "Al", "N", "Al", "N", "Al", "N", "Al", "N", "Al", "N", "Al", "N", "Al", "N", "Al", "N", "Al", "N", "Al", "N", "Al", "N", "Al", "N", "Al", "N", "Al", "N", "Al", "N", "Al", "N", "Al", "N", "Al", "N", "Al", "N", "Al", "N", "Al", "N", "Al", "Al", "N", "N", "Al", "Al", "N", "N", "N", "Al", "N", "Al", "Al", "Al", "N", "N", "N", "Al", "Al", "N", "N", "N", "Al", "Al", "Al", "N", "Al", "Al", "Al", "N", "N", "N", "Sn", "Sn", "Sn", "Sn", "Sn", "Sn", "Ir", "Ir", "Ir", "Sn", "Sn", "Sn", "Sn", "Sn", "Sn", "Ir", "Ir", "Ir", "Sn", "Sn", "Sn", "Sn", "Sn", "Sn", "Ir", "Ir", "Ir"], "cartesian_positions_angstrom": [[-1.741, -0.636, -16.346], [-5.582, -4.284, -16.369], [-5.891, -7.64, -16.837], [-2.706, -5.667, -15.393], [-5.249, -0.585, -15.186], [-7.628, -7.93, -14.898], [-2.865, -2.561, -13.366], [-5.744, -9.496, -13.752], [-4.522, -4.49, -13.76], [-5.959, -6.588, -13.448], [-3.214, -8.044, -13.063], [-6.228, -2.536, -13.237], [-3.216, -4.994, -11.37], [-6.202, -6.811, -11.226], [-3.091, -0.052, -11.124], [-6.199, -1.878, -11.164], [-3.097, -1.908, -11.193], [-6.138, -4.943, -11.158], [-3.116, -6.879, -11.22], [-6.216, -0.022, -11.093], [-1.584, -4.388, -10.461], [-7.741, -9.339, -10.307], [-1.559, -2.5, -10.318], [-4.673, -9.345, -10.274], [-7.75, -7.431, -10.358], [-4.671, -7.446, -10.318], [-4.631, -2.49, -10.3], [-4.627, -4.368, -10.273], [-7.775, -4.973, -8.561], [-4.652, 0.007, -8.483], [-7.766, -6.867, -8.559], [-1.551, -1.902, -8.528], [-1.553, 0.0, -8.472], [-4.66, -6.869, -8.53], [-4.655, -4.978, -8.49], [-4.653, -1.887, -8.521], [-3.098, -9.35, -7.619], [-6.213, -9.344, -7.613], [-6.228, -4.38, -7.647], [-3.096, -4.382, -7.64], [-3.102, -7.45, -7.624], [-3.102, -2.484, -7.614], [-6.209, -2.484, -7.619], [-6.217, -7.444, -7.626], [-3.101, -4.959, -5.825], [-3.106, -6.856, -5.839], [-6.216, -4.963, -5.828], [-6.212, -6.863, -5.842], [-3.105, -9.94, -5.815], [-6.213, -1.894, -5.838], [-6.212, -9.933, -5.812], [-3.105, -1.883, -5.834], [-4.659, -7.446, -4.931], [-4.659, -9.345, -4.931], [-7.765, -7.446, -4.931], [-7.765, -9.345, -4.931], [-1.553, -2.472, -4.931], [-1.553, -4.371, -4.931], [-4.659, -2.472, -4.931], [-4.659, -4.371, -4.931], [-1.553, -4.959, -3.138], [-7.765, -6.858, -3.138], [-4.659, -4.959, -3.138], [-4.659, -6.858, -3.138], [-7.765, -9.932, -3.138], [-4.659, -1.885, -3.138], [-4.659, -9.932, -3.138], [-1.553, -1.885, -3.138], [-3.106, -7.446, -2.242], [-3.106, -9.345, -2.242], [-6.212, -7.446, -2.242], [-6.212, -9.345, -2.242], [-6.212, -2.472, -2.242], [-6.212, -4.371, -2.242], [-3.106, -2.472, -2.242], [-3.106, -4.371, -2.242], [-6.212, -4.959, -0.448], [-6.212, -6.858, -0.448], [-3.106, -4.959, -0.448], [-3.106, -6.858, -0.448], [-6.212, -9.932, -0.448], [-3.106, -1.885, -0.448], [-3.106, -9.932, -0.448], [-6.212, -1.885, -0.448], [-7.765, -7.446, 0.448], [-7.765, -9.345, 0.448], [-4.659, -7.446, 0.448], [-4.659, -9.345, 0.448], [-4.659, -2.472, 0.448], [-4.659, -4.371, 0.448], [-1.553, -2.472, 0.448], [-1.553, -4.371, 0.448], [-4.659, -4.959, 2.242], [-4.659, -6.858, 2.242], [-1.553, -4.959, 2.242], [-7.765, -6.858, 2.242], [-4.659, -9.932, 2.242], [-1.553, -1.885, 2.242], [-7.765, -9.932, 2.242], [-4.659, -1.885, 2.242], [-6.212, -7.446, 3.138], [-6.212, -9.345, 3.138], [-3.106, -7.446, 3.138], [-3.106, -9.345, 3.138], [-3.106, -2.472, 3.138], [-3.106, -4.371, 3.138], [-6.212, -2.472, 3.138], [-6.212, -4.371, 3.138], [-3.106, -4.959, 4.931], [-3.106, -6.858, 4.931], [-6.212, -4.959, 4.931], [-6.212, -6.858, 4.931], [-3.106, -9.932, 4.931], [-6.212, -1.885, 4.931], [-6.212, -9.932, 4.931], [-3.106, -1.885, 4.931], [-4.658, -7.442, 5.819], [-4.66, -9.34, 5.824], [-7.764, -7.446, 5.817], [-7.765, -9.345, 5.828], [-1.554, -2.479, 5.812], [-1.553, -4.376, 5.853], [-4.657, -2.476, 5.816], [-4.659, -4.372, 5.852], [-1.554, 0.016, 7.599], [-4.66, 0.015, 7.607], [-1.556, -1.889, 7.612], [-4.656, -1.892, 7.622], [-4.658, -4.961, 7.648], [-7.764, -4.96, 7.651], [-7.761, -6.851, 7.622], [-4.653, -6.854, 7.63], [-3.111, -9.336, 8.494], [-6.217, -2.496, 8.469], [-6.21, -9.339, 8.499], [-3.1, -2.493, 8.486], [-6.21, -7.44, 8.493], [-3.097, -7.44, 8.496], [-6.211, -4.386, 8.59], [-3.107, -4.384, 8.592], [-6.222, -1.882, 10.258], [-6.227, 0.003, 10.27], [-3.104, 0.005, 10.277], [-3.096, -1.884, 10.303], [-6.204, -6.849, 10.329], [-3.088, -6.846, 10.329], [-6.208, -4.952, 10.418], [-3.105, -4.949, 10.42], [-4.676, -2.457, 11.077], [-7.779, -9.398, 11.119], [-7.754, -7.544, 11.128], [-4.649, -7.537, 11.119], [-1.531, -2.437, 11.154], [-4.666, -9.393, 11.152], [-4.659, -4.309, 11.298], [-1.55, -4.308, 11.326], [-1.588, -0.518, 13.322], [-4.599, -0.468, 13.2], [-1.725, -4.382, 13.55], [-4.796, -3.862, 13.566], [-4.376, -7.115, 13.702], [-7.573, -7.341, 13.794], [-3.039, -9.099, 15.043], [-2.956, -2.57, 15.112], [-6.07, -5.581, 15.158], [-1.334, -0.889, 16.777], [-4.496, -0.802, 16.498], [-7.641, -7.426, 16.831], [-4.542, -7.364, 16.652], [-1.414, -4.054, 16.776], [-4.512, -4.074, 16.796], [-6.01, -9.113, 18.096], [-2.97, -5.73, 18.247], [-6.044, -2.558, 18.397], [-6.963, -7.985, 20.365], [-0.965, -4.844, 19.826], [-4.154, -3.984, 20.002], [-4.158, -1.023, 19.549], [-1.421, -2.035, 20.686], [-3.986, -7.828, 19.64], [-0.64, -10.205, 22.022], [-5.231, -6.06, 21.262], [-0.948, -4.248, 22.494]]}, "structure_relaxed_in_r2scan": {"lattice_angstrom": [[-6.212, 0.0, 0.0], [-3.106, -9.947, 0.0], [2.737, -1.258, 38.706]], "species": ["Sn", "Sn", "Sn", "Sn", "Sn", "Ir", "Sn", "Sn", "Ir", "Sn", "Sn", "Sn", "Al", "N", "Al", "N", "N", "Al", "N", "Al", "N", "N", "Al", "N", "Al", "Al", "Al", "N", "Al", "Al", "N", "N", "Al", "N", "Al", "N", "N", "N", "N", "N", "Al", "Al", "Al", "Al", "Al", "N", "Al", "N", "Al", "N", "Al", "N", "Al", "N", "Al", "N", "Al", "N", "Al", "N", "Al", "N", "Al", "N", "Al", "N", "Al", "N", "Al", "N", "Al", "N", "Al", "N", "Al", "N", "Al", "N", "Al", "N", "Al", "N", "Al", "N", "Al", "N", "Al", "N", "Al", "N", "Al", "N", "Al", "N", "Al", "N", "Al", "N", "Al", "N", "Al", "N", "Al", "N", "Al", "N", "Al", "N", "Al", "N", "Al", "N", "Al", "N", "Al", "N", "Al", "N", "Al", "N", "Al", "N", "Al", "N", "Al", "Al", "N", "N", "Al", "Al", "N", "N", "N", "Al", "N", "Al", "Al", "Al", "N", "N", "N", "Al", "Al", "N", "N", "N", "Al", "Al", "Al", "N", "Al", "Al", "Al", "N", "N", "N", "Sn", "Sn", "Sn", "Sn", "Sn", "Sn", "Ir", "Ir", "Ir", "Sn", "Sn", "Sn", "Sn", "Sn", "Sn", "Ir", "Ir", "Ir", "Sn", "Sn", "Sn", "Sn", "Sn", "Sn", "Ir", "Ir", "Ir"], "cartesian_positions_angstrom": [[-1.582, -1.622, -16.491], [-5.932, -4.359, -15.977], [-6.336, -8.351, -17.102], [-2.837, -5.842, -15.147], [-5.238, -0.69, -15.151], [-7.718, -8.095, -14.845], [-2.857, -2.689, -13.437], [-5.569, -9.557, -14.133], [-4.645, -4.55, -13.65], [-5.982, -6.756, -13.436], [-3.289, -8.093, -13.018], [-6.218, -2.476, -13.186], [-3.23, -4.986, -11.358], [-6.211, -6.807, -11.198], [-3.073, -0.041, -11.15], [-6.214, -1.851, -11.1], [-3.114, -1.873, -11.216], [-6.108, -4.926, -11.24], [-3.124, -6.858, -11.175], [-6.208, -0.007, -11.101], [-1.57, -4.382, -10.454], [-7.723, -9.327, -10.324], [-1.582, -2.497, -10.332], [-4.672, -9.326, -10.273], [-7.756, -7.41, -10.351], [-4.68, -7.422, -10.301], [-4.634, -2.479, -10.304], [-4.639, -4.35, -10.243], [-7.771, -4.958, -8.59], [-4.644, 0.018, -8.506], [-7.764, -6.855, -8.536], [-1.562, -1.895, -8.523], [-1.559, 0.005, -8.489], [-4.664, -6.856, -8.503], [-4.655, -4.963, -8.495], [-4.651, -1.872, -8.507], [-3.1, -9.344, -7.626], [-6.211, -9.338, -7.607], [-6.229, -4.373, -7.637], [-3.09, -4.375, -7.628], [-3.102, -7.44, -7.631], [-3.106, -2.48, -7.616], [-6.213, -2.476, -7.632], [-6.218, -7.437, -7.621], [-3.1, -4.961, -5.834], [-3.104, -6.86, -5.831], [-6.219, -4.957, -5.837], [-6.214, -6.856, -5.826], [-3.104, -9.934, -5.828], [-6.213, -1.885, -5.833], [-6.213, -9.934, -5.821], [-3.105, -1.884, -5.825], [-4.659, -7.446, -4.931], [-4.659, -9.345, -4.931], [-7.765, -7.446, -4.931], [-7.765, -9.345, -4.931], [-1.553, -2.472, -4.931], [-1.553, -4.371, -4.931], [-4.659, -2.472, -4.931], [-4.659, -4.371, -4.931], [-1.553, -4.959, -3.138], [-7.765, -6.858, -3.138], [-4.659, -4.959, -3.138], [-4.659, -6.858, -3.138], [-7.765, -9.932, -3.138], [-4.659, -1.885, -3.138], [-4.659, -9.932, -3.138], [-1.553, -1.885, -3.138], [-3.106, -7.446, -2.242], [-3.106, -9.345, -2.242], [-6.212, -7.446, -2.242], [-6.212, -9.345, -2.242], [-6.212, -2.472, -2.242], [-6.212, -4.371, -2.242], [-3.106, -2.472, -2.242], [-3.106, -4.371, -2.242], [-6.212, -4.959, -0.448], [-6.212, -6.858, -0.448], [-3.106, -4.959, -0.448], [-3.106, -6.858, -0.448], [-6.212, -9.932, -0.448], [-3.106, -1.885, -0.448], [-3.106, -9.932, -0.448], [-6.212, -1.885, -0.448], [-7.765, -7.446, 0.448], [-7.765, -9.345, 0.448], [-4.659, -7.446, 0.448], [-4.659, -9.345, 0.448], [-4.659, -2.472, 0.448], [-4.659, -4.371, 0.448], [-1.553, -2.472, 0.448], [-1.553, -4.371, 0.448], [-4.659, -4.959, 2.242], [-4.659, -6.858, 2.242], [-1.553, -4.959, 2.242], [-7.765, -6.858, 2.242], [-4.659, -9.932, 2.242], [-1.553, -1.885, 2.242], [-7.765, -9.932, 2.242], [-4.659, -1.885, 2.242], [-6.212, -7.446, 3.138], [-6.212, -9.345, 3.138], [-3.106, -7.446, 3.138], [-3.106, -9.345, 3.138], [-3.106, -2.472, 3.138], [-3.106, -4.371, 3.138], [-6.212, -2.472, 3.138], [-6.212, -4.371, 3.138], [-3.106, -4.959, 4.931], [-3.106, -6.858, 4.931], [-6.212, -4.959, 4.931], [-6.212, -6.858, 4.931], [-3.106, -9.932, 4.931], [-6.212, -1.885, 4.931], [-6.212, -9.932, 4.931], [-3.106, -1.885, 4.931], [-4.658, -7.443, 5.83], [-4.659, -9.341, 5.818], [-7.764, -7.446, 5.828], [-7.764, -9.346, 5.823], [-1.555, -2.478, 5.82], [-1.553, -4.375, 5.843], [-4.657, -2.476, 5.826], [-4.659, -4.374, 5.846], [-1.553, 0.019, 7.607], [-4.658, 0.017, 7.617], [-1.559, -1.887, 7.605], [-4.656, -1.892, 7.621], [-4.659, -4.959, 7.657], [-7.766, -4.964, 7.65], [-7.76, -6.856, 7.621], [-4.655, -6.852, 7.625], [-3.11, -9.334, 8.489], [-6.224, -2.494, 8.48], [-6.207, -9.338, 8.494], [-3.097, -2.488, 8.507], [-6.207, -7.439, 8.515], [-3.1, -7.439, 8.514], [-6.219, -4.384, 8.571], [-3.102, -4.379, 8.573], [-6.239, -1.874, 10.242], [-6.226, 0.011, 10.283], [-3.095, 0.012, 10.292], [-3.089, -1.878, 10.304], [-6.203, -6.846, 10.325], [-3.086, -6.846, 10.322], [-6.22, -4.948, 10.42], [-3.104, -4.946, 10.416], [-4.687, -2.428, 11.06], [-7.769, -9.401, 11.106], [-7.748, -7.544, 11.155], [-4.65, -7.519, 11.168], [-1.531, -2.429, 11.197], [-4.659, -9.378, 11.153], [-4.664, -4.281, 11.242], [-1.559, -4.304, 11.322], [-1.51, -0.492, 13.333], [-4.59, -0.527, 13.292], [-1.879, -4.524, 13.571], [-4.875, -3.787, 13.507], [-4.276, -6.988, 13.714], [-7.432, -7.404, 13.8], [-3.028, -9.058, 15.027], [-2.943, -2.425, 14.886], [-6.093, -5.49, 15.134], [-1.376, -0.691, 16.715], [-4.452, -0.678, 16.532], [-7.635, -7.378, 16.83], [-4.554, -7.335, 16.658], [-1.367, -3.876, 16.753], [-4.445, -3.931, 16.546], [-6.063, -9.0, 18.199], [-3.006, -5.632, 18.039], [-5.893, -2.286, 18.132], [-7.045, -8.101, 20.632], [-1.387, -5.133, 20.069], [-4.629, -4.188, 19.524], [-4.003, -1.089, 19.718], [-1.329, -2.108, 20.265], [-4.129, -7.48, 19.72], [-1.129, -10.234, 22.36], [-5.402, -5.829, 21.452], [-1.185, -3.931, 22.499]]}}], "notes_on_the_results": {"notes": ["the search could add or remove atoms at the chemical potentials given, as if from a reservoir, and the interface energy includes what that gained; had the two crystals been their only source, with pure elements left over, the same cells would give 2.91 J/m², or less if those elements reacted in turn"]}, "run_times": ["structure search with the learned potential PET-MAD (183 atoms): 639 s on 16 vCPUs (AMD EPYC).", "r²SCAN relaxation in our DFT code (183 atoms): 527 s on 16 vCPUs (AMD EPYC).", "r²SCAN single point in our DFT code (183 atoms): 736 s on 16 vCPUs (AMD EPYC)."]}